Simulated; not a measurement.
{"material": "amorphous SiO₂/largely crystalline HfO₂ with an oxide layer of C, at 3.6×10¹⁴ cations/cm²", "family": "thinner and thicker dipole layers between amorphous silica and largely crystalline hafnia", "design": {"dopant": "C", "codopant": null, "share": 50, "cations": 4}, "added_cations_1e14_per_cm2": {"C": 3.63}, "method": "Learned potentials made this structure. NEP89 quenched the two films, and PET-MAD relaxed them, and then, with every mass set to 25 u, melted the middle of the stack at 5000 K, held it at 3200 K for 4.5 ps, cooled it to 1400 K in 9 ps and then to 100 K, and relaxed it. r²SCAN at 500 eV (PAW, Γ point, dipole correction) then relaxed it for up to 12 steps, towards 0.12 eV/Å. Atoms tagged 0 stayed where the potentials put them, and those tagged 2 moved as one body. The undoped stacks' and crystalline oxides' values were calculated beforehand in the DFT code, with the same PAW files. A threshold shift is the vacuum step of a blank, which is the same stack with a layer of HfO₂, less this stack's. In trials with C alone, at eight cations a cell, no chain of bonds joined the silica to the hafnia in 12 of 16 cells. The shift of such a cell is that of two separate faces with the oxide between them, and not of a bonded gate stack. About half of the carbon was free CO₂. The blank's layer has as many cations as this one. What HSE06 adds to the blank is taken from a blank with eight. No cell was tested for whether bonds still join the silica to the hafnia.", "check_against_measurements": "At this dose the method failed its check. With La, Al and Y, mean shifts from the blank were 0.165 V off, where predicting no shift gives 0.166, though the three came out in the measured order. From the stack with no layer, which wasn't the check's zero, they were 0.05 V off. The measured values were interpolated or scaled from other doses, and the other elements and quantities are unchecked at this one. No measured shift was compared for C.", "limits": "There is no silicon channel, gate metal or fixed charge, and the layer was put at the interface by hand. The potentials have no explicit long-range electrostatics. PET-MAD's energies favour large dipoles more than r²SCAN's do, so it probably exaggerates differences between layers. The slab's free faces can set its gap. The melt's height is fixed by an assumed volume for each oxide, which the added thickness mostly repeats.", "note": "This is one small glass. Its step scatters from glass to glass by 0.6 to 1.2 V, depending on the layer, so only the mean of many is a prediction. A state's shares are as the DFT code divides it among the atoms, and another division would give other shares.", "zero_of_the_shifts": "The blank only adds HfO₂ to HfO₂, which should shift nothing, yet its vacuum step lies 0.21 ± 0.05 V from that of the stack with no layer, for an unknown cause. So the zero of these shifts is unsure by about that much, and those from the blank were mostly more negative than the measured ones.", "r2SCAN": {"vacuum_step_hafnia_less_silica_eV": 1.519, "slab_gap_eV": 2.61, "highest_filled_state_shares": {"O": 0.95, "Si": 0.0, "Hf": 0.05, "C": 0.0}, "lowest_empty_state_shares": {"O": 0.7, "Si": 0.29, "Hf": 0.0, "C": 0.01}, "threshold_shift_V": -3.051, "largest_force_left_eV_per_angstrom": 0.942, "dopants": {"C": {"effective_coordination_number": 2.18, "oxygen_bond_angstrom": 1.191, "share_of_its_oxygens_on_Si": 0.22, "share_of_its_oxygens_on_Hf": 0.33}}, "Si_O_Si_bridges": 47, "oxygens_on_one_Si": 2, "O_O_bonds": 0}, "structure_from_the_learned_potentials": {"cell_angstrom": [10.5, 10.5, 29.0], "elements": "O O O O O O Si O Si Si Si O O O O O Si Si Si O O O O O O Si Si Si O O O Si O O O O Si O O O O Si O O O O Si Si O O Si Si O O Si O O O O O Si Si Si Si O O O Si O O O Si O O Hf O O Hf Hf Hf O O O Hf O O O O Hf O O O Hf O O Hf O O O O Hf O Hf O O Hf O O O O O O Hf Hf Hf O Hf Hf O O O Hf Hf O Hf O O O Hf O Hf O O O O O O O O Hf Hf O O Hf O C O O C C O C O O O O", "tags": "010001100100101110101101100111011110100001101111011100001100000110101010222211121121122122122121222111221222211122111111122211121211212121222211111111111111", "positions_angstrom": [[2.609, 7.785, 8.494], [6.788, 5.145, 11.842], [5.663, 5.964, 8.71], [4.306, 8.141, 6.545], [8.296, 1.01, 6.382], [7.706, 7.935, 12.16], [8.667, 1.632, 11.819], [8.242, 5.737, 7.706], [5.286, 4.387, 8.644], [9.989, 4.204, 11.972], [10.488, 8.053, 6.659], [6.395, 3.799, 7.635], [3.101, 2.952, 11.941], [2.153, 3.563, 5.925], [5.401, 3.776, 10.121], [1.154, 9.759, 9.766], [2.408, 4.383, 11.657], [8.825, 5.439, 6.219], [1.28, 8.198, 9.326], [3.838, 4.085, 7.982], [4.714, 1.149, 10.433], [3.206, 5.786, 11.918], [0.274, 1.742, 6.215], [7.587, 2.552, 10.984], [5.808, 9.441, 12.959], [6.728, 1.001, 6.712], [0.624, 3.317, 6.46], [4.211, 9.507, 12.884], [7.839, 6.732, 9.977], [9.8, 0.863, 10.962], [6.477, 1.127, 8.34], [5.707, 0.251, 9.492], [1.008, 4.447, 12.502], [6.716, 9.901, 10.48], [5.54, 2.719, 12.458], [6.797, 8.0, 7.729], [0.898, 3.433, 9.529], [1.538, 8.068, 6.141], [9.853, 0.628, 8.41], [2.889, 5.972, 6.47], [6.051, 10.086, 6.288], [2.562, 7.286, 11.881], [1.319, 1.874, 9.703], [4.785, 4.361, 5.565], [3.783, 0.568, 12.758], [2.068, 4.392, 10.079], [4.284, 1.847, 11.858], [0.288, 0.623, 9.712], [9.567, 6.902, 5.921], [10.069, 3.799, 10.396], [7.126, 9.49, 12.008], [7.867, 6.39, 11.55], [9.976, 4.324, 5.89], [4.895, 9.647, 8.61], [7.15, 6.618, 8.523], [6.222, 2.207, 5.728], [2.001, 7.521, 13.436], [1.399, 7.409, 10.766], [7.487, 4.775, 5.456], [0.604, 3.731, 8.014], [3.409, 4.463, 6.448], [5.507, 8.925, 7.291], [6.265, 3.812, 6.014], [6.401, 3.612, 11.387], [3.662, 8.488, 11.726], [0.049, 7.833, 8.311], [9.362, 2.856, 12.713], [2.859, 7.511, 6.91], [9.217, 5.642, 12.106], [9.984, 9.557, 6.31], [7.972, 0.314, 12.555], [9.77, 0.587, 6.803], [8.848, 3.598, 21.53], [1.855, 8.848, 21.537], [7.098, 10.262, 22.015], [3.598, 1.202, 23.544], [0.104, 4.758, 19.839], [3.614, 0.76, 18.242], [1.854, 3.349, 19.381], [5.35, 2.349, 23.118], [7.219, 0.264, 15.841], [8.549, 9.073, 14.977], [3.604, 8.894, 23.495], [0.1, 0.758, 18.318], [5.372, 7.167, 17.853], [1.852, 6.127, 21.727], [7.101, 6.453, 23.539], [1.838, 7.15, 17.888], [7.1, 5.012, 22.014], [1.851, 3.599, 21.532], [8.812, 4.708, 17.917], [5.353, 3.596, 21.531], [3.6, 10.261, 22.018], [7.101, 7.468, 19.685], [8.85, 8.846, 21.533], [7.096, 6.001, 18.284], [0.102, 6.453, 23.541], [5.349, 0.875, 21.729], [7.101, 1.204, 23.54], [8.825, 7.156, 17.842], [0.085, 6.007, 18.223], [1.227, 0.844, 14.957], [8.849, 2.35, 23.115], [3.602, 3.644, 23.489], [3.606, 7.475, 19.653], [1.852, 7.598, 23.119], [1.851, 0.876, 21.729], [0.1, 1.204, 23.542], [3.602, 6.451, 23.54], [7.106, 2.226, 19.639], [0.084, 7.471, 19.649], [3.612, 4.77, 19.853], [0.1, 10.263, 22.018], [3.601, 5.012, 22.013], [8.849, 8.579, 19.379], [0.296, 5.47, 15.801], [5.353, 3.345, 19.361], [3.605, 6.025, 18.241], [7.087, 4.748, 19.874], [3.59, 10.005, 19.857], [5.334, 9.967, 17.922], [5.351, 7.599, 23.115], [1.85, 2.349, 23.117], [0.1, 8.894, 23.493], [5.353, 8.595, 19.375], [3.6, 2.231, 19.647], [0.099, 2.225, 19.711], [8.85, 0.873, 21.727], [1.845, 8.588, 19.375], [5.349, 8.847, 21.53], [7.099, 0.758, 18.225], [7.106, 10.006, 19.843], [5.351, 6.124, 21.725], [1.812, 1.916, 17.87], [7.098, 8.895, 23.49], [1.939, 3.98, 15.119], [7.1, 3.646, 23.491], [3.584, 8.897, 14.296], [0.098, 3.646, 23.488], [0.1, 5.014, 22.014], [8.851, 7.599, 23.118], [8.851, 6.126, 21.727], [0.109, 9.993, 19.892], [8.85, 3.335, 19.374], [1.825, 9.966, 17.904], [2.298, 0.88, 15.377], [8.893, 9.952, 17.918], [3.384, 0.895, 15.801], [2.898, 7.739, 14.428], [1.139, 4.726, 15.473], [5.357, 1.911, 17.855], [7.899, 9.912, 15.417], [1.887, 4.709, 17.909], [8.883, 1.902, 17.854], [5.355, 4.721, 17.891], [3.048, 6.993, 15.35]]}, "structure_after_r2SCAN": {"cell_angstrom": [10.5, 10.5, 29.0], "elements": "O O O O O O Si O Si Si Si O O O O O Si Si Si O O O O O O Si Si Si O O O Si O O O O Si O O O O Si O O O O Si Si O O Si Si O O Si O O O O O Si Si Si Si O O O Si O O O Si O O Hf O O Hf Hf Hf O O O Hf O O O O Hf O O O Hf O O Hf O O O O Hf O Hf O O Hf O O O O O O Hf Hf Hf O Hf Hf O O O Hf Hf O Hf O O O Hf O Hf O O O O O O O O Hf Hf O O Hf O C O O C C O C O O O O", "tags": "010001100100101110101101100111011110100001101111011100001100000110101010222211121121122122122121222111221222211122111111122211121211212121222211111111111111", "positions_angstrom": [[2.609, 7.785, 8.494], [6.827, 5.092, 11.814], [5.663, 5.964, 8.71], [4.306, 8.141, 6.545], [8.296, 1.01, 6.382], [7.684, 7.906, 12.164], [8.63, 1.597, 11.794], [8.242, 5.737, 7.706], [5.286, 4.387, 8.644], [9.963, 4.17, 11.97], [10.488, 8.053, 6.659], [6.395, 3.799, 7.635], [3.142, 2.969, 11.915], [2.153, 3.563, 5.925], [5.403, 3.767, 10.109], [1.155, 9.759, 9.755], [2.392, 4.372, 11.666], [8.825, 5.439, 6.219], [1.278, 8.195, 9.33], [3.838, 4.085, 7.982], [4.722, 1.135, 10.436], [3.124, 5.804, 11.973], [0.274, 1.742, 6.215], [7.56, 2.482, 10.904], [5.739, 9.398, 12.917], [6.728, 1.001, 6.712], [0.624, 3.317, 6.46], [4.146, 9.515, 12.882], [7.839, 6.723, 9.975], [9.796, 0.84, 10.966], [6.477, 1.127, 8.34], [5.713, 0.241, 9.5], [0.991, 4.332, 12.486], [6.709, 9.862, 10.468], [5.57, 2.685, 12.445], [6.797, 8.0, 7.729], [0.888, 3.439, 9.538], [1.538, 8.068, 6.141], [9.853, 0.628, 8.41], [2.889, 5.972, 6.47], [6.051, 10.086, 6.288], [2.487, 7.304, 11.916], [1.307, 1.877, 9.706], [4.785, 4.361, 5.565], [3.758, 0.579, 12.755], [2.059, 4.4, 10.083], [4.295, 1.838, 11.865], [0.285, 0.622, 9.718], [9.567, 6.902, 5.921], [10.048, 3.796, 10.38], [7.087, 9.456, 12.016], [7.872, 6.368, 11.552], [9.976, 4.324, 5.89], [4.895, 9.647, 8.61], [7.15, 6.618, 8.523], [6.222, 2.207, 5.728], [1.869, 7.598, 13.433], [1.353, 7.397, 10.76], [7.487, 4.775, 5.456], [0.604, 3.731, 8.014], [3.409, 4.463, 6.448], [5.507, 8.925, 7.291], [6.265, 3.812, 6.014], [6.414, 3.568, 11.363], [3.575, 8.501, 11.732], [0.049, 7.833, 8.311], [9.271, 2.849, 12.671], [2.859, 7.511, 6.91], [9.24, 5.64, 12.095], [9.984, 9.557, 6.31], [7.931, 0.288, 12.518], [9.77, 0.587, 6.803], [7.874, 5.019, 21.366], [0.881, 10.27, 21.373], [6.124, 11.684, 21.852], [2.624, 2.624, 23.381], [-0.874, 6.18, 19.684], [2.648, 2.193, 18.094], [0.882, 4.777, 19.212], [4.376, 3.771, 22.954], [6.325, 1.546, 15.617], [7.44, 10.049, 15.226], [2.63, 10.315, 23.332], [-0.873, 2.195, 18.139], [4.42, 8.615, 17.673], [0.877, 7.548, 21.564], [6.127, 7.875, 23.376], [0.854, 8.603, 17.686], [6.126, 6.434, 21.85], [0.877, 5.02, 21.369], [7.853, 6.146, 17.759], [4.379, 5.017, 21.368], [2.626, 11.683, 21.855], [6.126, 8.896, 19.537], [7.876, 10.268, 21.37], [6.127, 7.441, 18.15], [-0.872, 7.874, 23.378], [4.375, 2.297, 21.566], [6.126, 2.625, 23.376], [7.86, 8.598, 17.706], [-0.886, 7.453, 18.111], [0.156, 1.791, 15.029], [7.875, 3.772, 22.952], [2.628, 5.066, 23.326], [2.636, 8.897, 19.451], [0.878, 9.019, 22.956], [0.877, 2.298, 21.565], [-0.874, 2.626, 23.379], [2.628, 7.873, 23.377], [6.126, 3.652, 19.486], [-0.875, 8.901, 19.504], [2.624, 6.186, 19.656], [-0.874, 11.685, 21.854], [2.627, 6.434, 21.85], [7.878, 10.017, 19.228], [-0.725, 6.903, 15.648], [4.372, 4.783, 19.199], [2.639, 7.452, 18.027], [6.12, 6.17, 19.708], [2.624, 11.423, 19.687], [4.376, 11.401, 17.751], [4.377, 9.02, 22.952], [0.876, 3.771, 22.954], [-0.874, 10.316, 23.33], [4.38, 10.021, 19.212], [2.627, 3.652, 19.489], [-0.87, 3.652, 19.531], [7.876, 2.295, 21.564], [0.881, 10.015, 19.209], [4.375, 10.268, 21.367], [6.121, 2.203, 18.088], [6.137, 11.432, 19.676], [4.377, 7.546, 21.562], [0.856, 3.35, 17.684], [6.124, 10.317, 23.326], [0.521, 5.021, 15.08], [6.126, 5.068, 23.328], [3.482, 8.956, 14.292], [-0.877, 5.067, 23.325], [-0.874, 6.435, 21.851], [7.877, 9.02, 22.955], [7.877, 7.547, 21.564], [-0.873, 11.422, 19.705], [7.876, 4.768, 19.216], [0.868, 11.396, 17.74], [1.259, 1.92, 15.347], [7.904, 11.382, 17.74], [2.395, 2.058, 15.6], [2.605, 7.972, 14.502], [-0.062, 5.954, 15.442], [4.383, 3.357, 17.68], [6.914, 11.05, 15.469], [0.859, 6.138, 17.731], [7.898, 3.342, 17.688], [4.4, 6.158, 17.735], [2.434, 7.444, 15.567]]}, "run_times": ["melt and quench of 2 cells with the learned potential PET-MAD, 64 runs (156 atoms): 2,138 to 4,787 s each on 4 vCPUs (AMD EPYC, Intel Xeon).", "r²SCAN relaxation, 121 runs (156 atoms): 128 to 679 s each on 16 vCPUs (AMD EPYC, Intel Xeon).", "HSE06 single point, 3 runs (156 atoms): 426 to 552 s each on 16 vCPUs (AMD EPYC)."]}